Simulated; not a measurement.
{"formula": "MnFe2Cl8", "space_group": "C2/m", "property": "magnetic ground state among collinear orders", "method": {"name": "r²SCAN+U+rVV10 (U = 1.7 eV on Mn and 2.5 eV on Fe)", "program": "dft", "known_error": "On oxides and halides with a U in our tests, it told rightly whether a magnet has a net moment or is an antiferromagnet in 158 of 184, missed measured ordered moments by 0.3 μB on average, and gave an order to 10 of 11 that really have none. Its competing phases and elements may have used any of our builds. Put on one zero, their energies agreed within 0.13 meV per atom in nine of ten, but about one magnetic run in fifty ended in another state."}, "notes": ["The moments are spins alone, and a site's is that within a sphere whose radius is about 0.4 of its atom's shortest bond.", "A label such as Cl1 counts that element's sites, in the structure's order.", "In our tests on five chlorides and bromides, the gap in r²SCAN with a U was up to 1.5 eV too narrow."], "caution": "Some of these results are doubtful; see the notes after them.", "structure": {"cell": {"a": 12.679, "b": 7.42, "c": 6.017, "beta": 93.77}, "sites": [["Mn", "2a", 0, 0, 0], ["Fe", "4i", 0.1768, 0, 0.6258], ["Cl", "4i", 0.1677, 0, 0.2545], ["Cl", "4i", 0.3408, 0, 0.7394], ["Cl", "8j", 0.0864, 0.231, 0.7609]], "relaxed_in": "r²SCAN+U+rVV10 (U = 1.7 eV on Mn and 2.5 eV on Fe)", "starting_structure": "a calculated one from the Alexandria database"}, "values": {"magnetic_order": "antiferromagnetic", "kind_of_order_is_decided_in_this_method": true, "net_moment_μB_per_formula_unit": 0.0, "site_moments_μB": {"Mn": [4.45, -4.45], "Fe": [3.84, -3.84], "Cl1": [0.1, -0.1], "Cl2": [0.19, -0.19], "Cl3": [0.11, -0.11]}, "list_of_orders": [{"order": "the ground state's order (spins opposed in all of the Fe–Mn pairs at 3.33 Å, all at 4.26 Å and all of the Fe–Fe pairs at 4.45 Å)", "energy_meV_per_magnetic_atom": -48}, {"order": "spins opposed in all of the Fe–Mn pairs at 3.33 Å, all at 4.26 Å and half of the Fe–Fe pairs at 4.45 Å", "energy_meV_per_magnetic_atom": -45}, {"order": "Fe opposed to Mn (spins opposed in all of the Fe–Mn pairs at 3.33 Å, all at 4.26 Å and none of the Fe–Fe pairs at 4.45 Å)", "energy_meV_per_magnetic_atom": -43}, {"order": "parallel spins", "energy_meV_per_magnetic_atom": 0}]}, "ground_state": {"method": "r²SCAN+U+rVV10", "program": "dft", "energy_above_hull_meV_per_atom": 52}, "notes_on_the_results": {"notes": ["By their coarse meshes of k-points, the list's energies can be several meV off.", "The crystal's relaxation moved far from the starting structure.", "Spins are opposed in all of the Fe–Mn pairs at 3.28 Å and in all at 4.25 Å. The spins form alternating (1 0 −1) layers, 2.8 Å apart.", "This is the lowest state found from 18 collinear starts. The list's distances and energies, per Mn or Fe atom, are from rougher runs with fewer k-points, on the structure relaxed from parallel spins. With the two compared states relaxed and with the full k-points, this state lies 52 meV per Mn or Fe atom below parallel spins. The list leaves out further states, from −30 up."]}}